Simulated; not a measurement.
{"title": "F* + H* → HF(g), at facing atoms of two dimer rows (Ge–F and Sn–H) on Ge(001)-2×1", "sort": "recombinative desorption", "process": "epitaxy on Ge from the vapour, or its doping, pretreatment or contamination", "equation": "F* + H* → HF(g)", "surface": "Ge(001)-2×1: rows of dimers, eight to a cell. It is clean but for the reacting site. The site is facing atoms of two dimer rows (Ge and Sn), of which the first bears F and the second H. In the equation, * marks a group on the surface.", "series": [{"series": "recombinative desorption, as the reaction changes (crystal: Ge; face: (001)-2×1; cover of the other sites: none; site: facing atoms of two dimer rows; site's atoms: Ge and Sn)", "what_changes": "the reaction", "here": "F* + H* → HF(g), at facing atoms of two dimer rows (Ge–F and Sn–H)"}, {"series": "recombinative desorption, as the site's atoms change (reaction: F* + H* → HF(g); crystal: Ge; face: (001)-2×1; cover of the other sites: none; site: facing atoms of two dimer rows)", "what_changes": "the site's atoms", "here": "at facing atoms of two dimer rows (Ge–F and Sn–H)"}, {"series": "recombinative desorption, as the site changes (reaction: F* + H* → HF(g); crystal: Ge; face: (001)-2×1; cover of the other sites: none; site's atoms: Ge and Sn)", "what_changes": "the site", "here": "at facing atoms of two dimer rows (Ge–F and Sn–H)"}, {"series": "recombinative desorption, as the cover of the other sites changes (reaction: F* + H* → HF(g); crystal: Ge; face: (001)-2×1; at facing atoms of two dimer rows (Ge–F and Sn–H))", "what_changes": "the cover of the other sites", "here": "none"}], "method": {"slab": "The slab has 7 atomic layers, and was built at the bulk's r²SCAN+rVV10 lattice constants. Its lowest two layers are held, as is the underside's ending of H. The top's reconstruction and cover were chosen, and weren't tested against others. For this record DFT relaxed all but the 64 held atoms of the slab's 146 (SnGe₁₁₁H₃₃F), in a periodic cell of 16.00 by 16.00 Å at 90° (2.56 nm²) that is 25 Å high.", "dft": "Plane-wave PAW DFT in our DFT code, with a cutoff of 570 eV (around which the plane waves fade out), the single k-point (0.25, 0.25), Gaussian smearing of 0.02 eV and a dipole correction. Each gas is one molecule in a box, at the same cutoff. Structures were converged on r²SCAN+rVV10's own forces, to 0.03 eV/Å unless a doubt says otherwise, by our optimiser, in which a learned potential only chooses the next point. Each energy is then a single point with a search for lower electronic states, magnetic ones included. The values in HSE06-D3(BJ), rev-vdW-DF2 and RPBE are such single points on r²SCAN+rVV10's structures, and not those methods' own minima or saddles. RPBE has no dispersion term, so can put a state that dispersion binds, as it does a large adsorbed molecule, far too high.", "search": "Paths were searched with the potential PET-MAD (PET-MAD-S 1.6, learned from r²SCAN without spin), with D3(BJ) added. From 1 choice of reacting atoms it relaxed 95 poses with the bonds half made, tried to climb from 1 of them to saddles, and drove the bonds from 10 other starts, and found 11 paths, repeats included. One of the lowest paths was then tried in DFT. Each saddle has a negative curvature in DFT, and was followed down on both sides. A lower path, or another reaction altogether, may exist.", "zero_point_terms": "They are harmonic, from the vibrations of 10 atoms at and around the reacting bonds, with all the others held. Each is for r²SCAN+rVV10's own states, and needn't suit a method whose value is between others."}, "known_errors": ["This sort of step missed our check against measurements. Against 6 measured barriers to the desorption of H₂ from Si, Ge and diamond, and of HCl and HBr from Ge, with zero-point terms added and the lowest of our mechanisms for each, r²SCAN+rVV10 was off by 0.33 eV on average (15% of their mean size), and too high in 4. On the same structures the error was 0.34 eV (15%) in HSE06-D3(BJ), 0.43 eV (19%) in rev-vdW-DF2, 0.49 eV (21%) in RPBE. Of 8 differences over 0.3 eV between those cases, r²SCAN+rVV10 had the right sign in 8, and was off by 0.63 eV (39%) on average. Most of the references rest on desorption peaks with an assumed prefactor, and are uncertain by about 15%. The largest misses, on diamond, are each for one mechanism. ", "In 94 random steps of this kind, a second search with two to four times the tries found a path more than 0.1 eV lower, or one with no barrier, in 6, where barriers averaged 1.0 eV. Six slower ones hadn't ended, and neither search can find a mechanism that wasn't among its routes.", "On our structures, mostly of non-metals, VASP's single points repeated 133 of r²SCAN+rVV10's barriers to 0.008 eV on average (1% of their mean size), and 159 reaction energies to 0.012 eV (1%). A finer k-mesh moved such values by under 0.01 eV on average (under 1%), and by 0.17 eV at most.", "Energies are electronic ones, extrapolated to no smearing, with no zero-point, thermal or entropy terms and no spin–orbit coupling. They hold for this slab and coverage, and the slab's size wasn't varied for this case."], "reacting_bonds": {"site_and_mechanism": "the two groups join and leave", "bonds_to_form": ["F145–H146"], "bonds_to_break": ["Sn10–H146"], "bonds_free_to_break_or_stay": ["Ge11–F145"]}, "outcome": "One saddle was found on the path.", "values": [{"quantity": "barrier", "definition": "The energy of the saddle less that of the surface before the step.", "eV": {"r²SCAN+rVV10": 1.45, "HSE06-D3(BJ)": 1.51, "rev-vdW-DF2": 1.15, "RPBE": 1.24}, "agreement": "The slab's 3 methods with dispersion span 0.36 eV, or 25% of r²SCAN+rVV10's value.", "zero_point_term_to_add_eV": {"r²SCAN+rVV10": -0.08}}, {"quantity": "reverse barrier", "definition": "The energy of the saddle less that of the path's end.", "eV": {"r²SCAN+rVV10": 0.8, "HSE06-D3(BJ)": 1.07, "rev-vdW-DF2": 0.77, "RPBE": 0.93}, "agreement": "The slab's 3 methods with dispersion span 0.30 eV, or 38% of r²SCAN+rVV10's value.", "zero_point_term_to_add_eV": {"r²SCAN+rVV10": -0.14}}, {"quantity": "reaction energy", "definition": "The energy of the products apart less that of the surface before the step. It's negative where the step releases energy. The surface after is the lowest of 3 relaxed forms.", "eV": {"r²SCAN+rVV10": 0.93, "HSE06-D3(BJ)": 0.7, "rev-vdW-DF2": 0.62, "RPBE": 0.38}, "agreement": "The slab's 3 methods with dispersion agree on the sign, and span 0.31 eV, or 33% of r²SCAN+rVV10's value. RPBE, without dispersion, has the same sign as r²SCAN+rVV10.", "zero_point_term_to_add_eV": {"r²SCAN+rVV10": 0.02}}, {"quantity": "reaction energy before anything leaves", "definition": "The energy of the path's end less that of the surface before the step.", "eV": {"r²SCAN+rVV10": 0.65, "HSE06-D3(BJ)": 0.44, "rev-vdW-DF2": 0.39, "RPBE": 0.31}, "agreement": "The slab's 3 methods with dispersion agree on the sign, and span 0.26 eV, or 40% of r²SCAN+rVV10's value. RPBE, without dispersion, has the same sign as r²SCAN+rVV10.", "zero_point_term_to_add_eV": {"r²SCAN+rVV10": 0.05}}, {"quantity": "desorption energy of what leaves", "definition": "The energy of the products apart less that of the path's end. It includes the surface's relaxation afterwards, and no barrier to it was searched for.", "eV": {"r²SCAN+rVV10": 0.28, "HSE06-D3(BJ)": 0.26, "rev-vdW-DF2": 0.24, "RPBE": 0.07}, "agreement": "The slab's 3 methods with dispersion agree on the sign, and span 0.04 eV, or 14% of r²SCAN+rVV10's value. RPBE, without dispersion, has the same sign as r²SCAN+rVV10.", "zero_point_term_to_add_eV": {"r²SCAN+rVV10": -0.03}}], "rate_constants": {"about": "log₁₀ of rates in s⁻¹ over one saddle at one site, by harmonic transition-state theory. Each takes its method's energies, and r²SCAN+rVV10's quantum vibrations of the atoms that the zero-point terms cover, with those under 50 cm⁻¹ raised to that. The spread is that of the methods with dispersion. It isn't the whole error, since tunnelling, other paths, anharmonic motion and the other atoms' entropy are left out. None is given where a barrier is too low for the theory, or from a molecule that the method binds by under 3kT. They haven't been checked against measurements, and aren't rates of growth or etching.", "tables": [{"of": "From the surface before the step over the saddle.", "rates": [{"celsius": 300, "log10_per_second": {"r²SCAN+rVV10": 0.9, "HSE06-D3(BJ)": 0.3, "rev-vdW-DF2": 3.5, "RPBE": 2.7}, "spread_in_decades": 3.2}, {"celsius": 400, "log10_per_second": {"r²SCAN+rVV10": 2.7, "HSE06-D3(BJ)": 2.3, "rev-vdW-DF2": 4.9, "RPBE": 4.2}, "spread_in_decades": 2.6}, {"celsius": 500, "log10_per_second": {"r²SCAN+rVV10": 4.1, "HSE06-D3(BJ)": 3.7, "rev-vdW-DF2": 6.0, "RPBE": 5.4}, "spread_in_decades": 2.3}]}, {"of": "Backwards from the path's end over the saddle. The molecule can desorb instead, so this doesn't rank gases by how readily they react.", "rates": [{"celsius": 300, "log10_per_second": {"r²SCAN+rVV10": 5.4, "HSE06-D3(BJ)": 3.0, "rev-vdW-DF2": 5.7, "RPBE": null}, "spread_in_decades": 2.7}, {"celsius": 400, "log10_per_second": {"r²SCAN+rVV10": 6.2, "HSE06-D3(BJ)": 4.2, "rev-vdW-DF2": 6.5, "RPBE": null}, "spread_in_decades": 2.3}, {"celsius": 500, "log10_per_second": {"r²SCAN+rVV10": 6.9, "HSE06-D3(BJ)": 5.1, "rev-vdW-DF2": 7.1, "RPBE": null}, "spread_in_decades": 2.0}]}]}, "states": {"about": "All of these are r²SCAN+rVV10's, unless a key names another method. An atom's number is its place in the cell, and a bonded neighbour is any atom within about 1.3 times the sum of the covalent radii, which at a saddle can be a mere contact. Energies count from the surface before the step, with any arriving gas far away. An imaginary wavenumber is from DFT's curvature along a direction that the optimiser's model gave, so its size is a lower limit. Stiff vibrations are the harmonic ones above 1300 cm⁻¹, of the atoms around the reacting bonds alone. Bader's charges are left out where their basins were doubtful, and on a slab with covalent bonds between like atoms, where their signs can mislead. Löwdin's are on another scale, and are too positive by the electrons that their orbitals miss, as their mean shows. A slab's gap and edges are those of the whole thin slab at its k-points, surface states and underside included, so they aren't the material's own. Those points omit Γ, so they can overstate even the slab's gap, and serve only to compare states. Where a molecule has no bound empty level, its LUMO is a state of its box. The dipole is the whole cell's, and is positive where its positive end is on top.", "in_order": [{"state": "the surface before the step", "is": "a minimum", "energy_eV": 0.0, "lengths_Å": {"F145–H146": 4.37, "Sn10–H146": 1.71, "Ge11–F145": 1.77}, "stiff_vibrations_per_cm": [1876], "bonded_neighbours_Å": {"Sn10": "H146 1.71, Ge26 2.62, Ge22 2.62, Ge9 2.68", "Ge11": "F145 1.77, Ge23 2.47, Ge27 2.48, Ge12 2.59", "F145": "Ge11 1.77", "H146": "Sn10 1.71"}, "loewdin_charges_e": {"Sn10": 0.37, "Ge11": 0.55, "F145": -0.5, "H146": -0.05, "mean of all atoms": 0.03}, "gap_eV": {"r²SCAN+rVV10": 0.56, "HSE06-D3(BJ)": 0.88}, "band_edges_from_the_vacuum_eV": {"r²SCAN+rVV10": {"highest_filled": -5.21, "lowest_empty": -4.66}, "HSE06-D3(BJ)": {"highest_filled": -5.31, "lowest_empty": -4.43}}, "dipole_e_Å": -0.3}, {"state": "the path's start", "is": "a minimum", "energy_eV": 0.0, "lengths_Å": {"F145–H146": 4.36, "Sn10–H146": 1.71, "Ge11–F145": 1.77}}, {"state": "the saddle", "is": "a saddle", "energy_eV": 1.45, "lengths_Å": {"F145–H146": 1.34, "Sn10–H146": 1.97, "Ge11–F145": 2.01}, "angles_deg": {"Sn10–H146–F145": 161, "Ge11–F145–H146": 138}, "imaginary_wavenumber_per_cm": 1100, "bonded_neighbours_Å": {"Sn10": "H146 1.97, Ge22 2.63, Ge26 2.63, Ge9 2.82", "Ge11": "F145 2.01, Ge27 2.44, Ge23 2.44, Ge12 2.74", "F145": "Ge11 2.01", "H146": "Sn10 1.97"}, "loewdin_charges_e": {"Sn10": 0.17, "Ge11": 0.4, "F145": -0.45, "H146": 0.2, "mean of all atoms": 0.03}, "gap_eV": {"r²SCAN+rVV10": 0.64, "HSE06-D3(BJ)": 0.97}, "dipole_e_Å": -0.11}, {"state": "the path's end", "is": "a minimum", "energy_eV": 0.65, "lengths_Å": {"F145–H146": 0.93, "Sn10–H146": 2.82, "Ge11–F145": 2.84}, "stiff_vibrations_per_cm": [3764], "bonded_neighbours_Å": {"Sn10": "Ge22 2.71, Ge26 2.71, Ge9 2.74", "Ge11": "Ge23 2.44, Ge27 2.44, Ge12 2.56", "F145": "H146 0.93", "H146": "F145 0.93"}, "loewdin_charges_e": {"Sn10": 0.01, "Ge11": 0.26, "F145": -0.44, "H146": 0.48, "mean of all atoms": 0.03}, "gap_eV": {"r²SCAN+rVV10": 0.74, "HSE06-D3(BJ)": 1.09}, "dipole_e_Å": -0.13}, {"state": "the surface after the step", "is": "a minimum", "bonded_neighbours_Å": {"Sn10": "Ge22 2.72, Ge26 2.72, Ge9 2.75", "Ge11": "Ge27 2.44, Ge23 2.44, Ge12 2.53"}, "loewdin_charges_e": {"Sn10": 0.09, "Ge11": 0.2, "mean of all atoms": 0.03}, "gap_eV": {"r²SCAN+rVV10": 0.74, "HSE06-D3(BJ)": 1.09}, "band_edges_from_the_vacuum_eV": {"r²SCAN+rVV10": {"highest_filled": -5.12, "lowest_empty": -4.38}, "HSE06-D3(BJ)": {"highest_filled": -5.21, "lowest_empty": -4.13}}, "dipole_e_Å": -0.07}, {"state": "the leaving gas", "is": "a molecule of HF", "lengths_Å": {"F145–H146": 0.92}, "stiff_vibrations_per_cm": [4095], "bonded_neighbours_Å": {"F145": "H146 0.92", "H146": "F145 0.92"}, "loewdin_charges_e": {"F145": -0.46, "H146": 0.53, "mean of all atoms": 0.04}, "homo_lumo_gap_eV": {"r²SCAN+rVV10": 9.74, "HSE06-D3(BJ)": 10.74}}]}, "structures": {"about": "Positions in Å of the reacting groups and the atoms that hold them, with the vacuum along +z. The slab is periodic in its plane, so two bonded atoms may be printed a cell apart. The minima and saddles are r²SCAN+rVV10's.", "the path's start": "Ge9 0.66 8.00 14.96; Sn10 3.29 8.00 15.49; Ge11 8.86 8.00 15.30; Ge12 11.40 8.00 15.81; Ge22 3.99 5.93 14.05; Ge23 8.14 5.92 14.16; Ge26 3.99 10.08 14.05; Ge27 8.14 10.08 14.16; F145 8.06 8.00 16.88; H146 3.71 8.00 17.15", "the saddle": "Ge9 1.01 8.00 15.12; Sn10 3.78 8.00 15.64; Ge11 8.51 8.00 15.18; Ge12 11.15 8.00 15.91; Ge22 3.97 5.96 13.98; Ge23 8.06 5.87 14.07; Ge26 3.98 10.04 13.98; Ge27 8.06 10.13 14.07; F145 6.94 8.00 16.44; H146 5.61 8.00 16.37", "the path's end": "Ge9 0.88 8.00 14.99; Sn10 3.45 8.00 15.94; Ge11 8.94 8.00 14.94; Ge12 11.35 8.00 15.77; Ge22 3.94 6.07 14.11; Ge23 8.09 5.87 14.11; Ge26 3.94 9.94 14.11; Ge27 8.09 10.13 14.11; F145 7.02 7.98 17.04; H146 6.10 7.99 16.90"}, "run_times": ["relaxations with the learned potential PET-MAD and D3(BJ) (146 atoms): 68 s on 8 vCPUs (AMD EPYC).", "r²SCAN+rVV10 relaxation in our DFT code, with the learned potential PET-MAD choosing the steps, 8 runs (144 to 148 atoms): 182 to 998 s each on 16 vCPUs (AMD EPYC, Intel Xeon).", "r²SCAN+rVV10 single point in our DFT code, with a search for lower electronic states, 11 runs (144 to 146 atoms): 401 to 3,261 s each on 16 vCPUs (AMD EPYC, Intel Xeon, Intel Xeon 6975P-C, Intel Xeon Platinum 8488C).", "search for the step's paths with the learned potential PET-MAD and D3(BJ) (146 atoms): 911 s on 16 vCPUs (AMD EPYC).", "r²SCAN+rVV10 search for saddles and their ends in our DFT code, with the learned potential PET-MAD choosing the steps (146 atoms): 3,210 s on 16 vCPUs (Intel Xeon).", "r²SCAN+rVV10 relaxation of a molecule in our DFT code, with the learned potential PET-MAD choosing the steps (2 atoms): 249 s on 8 vCPUs (Intel Xeon).", "r²SCAN+rVV10 single point of a molecule in our DFT code, with a search for lower electronic states (2 atoms): 20 s on 8 vCPUs (AMD EPYC 9755).", "rev-vdW-DF2 single point of a molecule in our DFT code, with a search for lower electronic states (2 atoms): 16 s on 8 vCPUs (Intel Xeon).", "RPBE single point of a molecule in our DFT code, with a search for lower electronic states (2 atoms): 9 s on 8 vCPUs (Intel Xeon).", "HSE06-D3(BJ) single point of a molecule in our DFT code, with a search for lower electronic states (2 atoms): 17 s on 8 vCPUs (Intel Xeon).", "rev-vdW-DF2 single point in our DFT code, with a search for lower electronic states (146 atoms): 471 s on 16 vCPUs (Intel Xeon).", "RPBE single point in our DFT code, with a search for lower electronic states (146 atoms): 420 s on 16 vCPUs (Intel Xeon).", "HSE06-D3(BJ) single point in our DFT code, with a search for lower electronic states (146 atoms): 46 s on one H100.", "rev-vdW-DF2 single points on 3 structures in our DFT code, with a search for lower electronic states (146 atoms): 795 s on 16 vCPUs (AMD EPYC).", "RPBE single points on 3 structures in our DFT code, with a search for lower electronic states (146 atoms): 738 s on 16 vCPUs (AMD EPYC).", "HSE06-D3(BJ) single points on 3 structures in our DFT code, with a search for lower electronic states (146 atoms): 128 s on one H100.", "r²SCAN+rVV10 force constants by finite differences in our DFT code, 4 runs (144 to 146 atoms): 2,118 to 4,578 s each on 16 vCPUs (Intel Xeon, Intel Xeon 6975P-C).", "r²SCAN+rVV10 force constants by finite differences in our DFT code (2 atoms): 43 s on 8 vCPUs (Intel Xeon)."]}